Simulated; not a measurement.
{"formula": "KFeZrSe3", "space_group": "P2_1/m", "property": "band gap", "method": {"name": "HSE06, without phonons or spin–orbit coupling", "program": "dft", "known_error": "In our tests on 44 magnetic insulators of 3d metals, HSE06 missed the measured gap, mostly an edge of absorption, by 0.7 eV on average, and was usually too wide."}, "notes": ["Whether the gap is direct is judged in the zone of the magnetic cell, which is twice as large as the crystal's primitive cell and folds its bands.", "HSE06 can open a false gap in a magnetic chalcogenide, pnictide or intermetallic compound of V, Cr, Fe, Co or Ni that is really a metal, or make a real gap far too wide: in one of our tests three times the measured one.", "The remaining notes are on the crystal's structure and ground state.", "r²SCAN's large moments can open a gap in a chalcogenide or pnictide of Fe, Co or Ni that is really a metal, as FeSe is, though a real gap may also be over twice as wide.", "r²SCAN+rVV10 can choose the wrong magnetic order, or give one to a crystal that really has none."], "structure": {"cell": {"a": 8.693, "b": 3.871, "c": 9.543, "beta": 112.06}, "sites": [["K", "2e", 0.2293, 0.25, 0.2502], ["Fe", "2e", 0.0947, 0.25, 0.6136], ["Zr", "2e", 0.6946, 0.25, 0.1609], ["Se", "2e", 0.1046, 0.25, 0.8706], ["Se", "2e", 0.5321, 0.25, 0.8488], ["Se", "2e", 0.7868, 0.25, 0.4691]], "relaxed_in": "r²SCAN+rVV10", "starting_structure": "a calculated one from the Alexandria database"}, "values": {"band_gap_eV": 0.87, "gap_type": "direct", "least_direct_gap_eV": 0.87}, "ground_state": {"method": "r²SCAN+rVV10", "program": "dft", "energy_above_hull_meV_per_atom": 0, "band_gap_eV": 0.25, "magnetic_order": "antiferromagnetic"}, "run_times": {"this_property": ["HSE06 single point with band energies, 3 runs (24 atoms, 18 k-points, bands at 7 k-points, spin-polarised): 1.8 to 1.9 min each on 32 vCPUs (Intel Xeon), summing to 5.6 min.", "PBEsol+U single point, 4 runs (24 atoms, 6 k-points, spin-polarised): 23 to 33 s each on 4 vCPUs (Intel Xeon), summing to 1.9 min.", "PBEsol+U search for the lowest filling of the orbitals (24 atoms, 6 k-points, spin-polarised, light settings): 4.7 min on 4 vCPUs (Intel Xeon).", "Together these used 3.4 vCPU-hours."]}}